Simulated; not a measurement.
{"formula": "SrCuP2O7", "space_group": "P2_1/c", "property": "magnetic ordering temperature, exchange couplings and magnons", "method": {"name": "r²SCAN+U (U = 3 eV on Cu) fit to collinear orders' energies, with a classical Monte Carlo", "program": "The DFT code and UppASD 6.0.2", "known_error": "Our tests had too few crystals with such spins to give its error."}, "notes": ["These values belong to the calculated collinear order, which may well not be the real one, and another order would have others.", "The couplings are from the energies of collinear orders, with the relaxed crystal held. 14 runs were made, in cells of up to 88 atoms. The k-meshes have 12 to 24 points.", "Without a U, this fit gave KCuF₃ five times its measured temperature, so with spins on Cu its temperatures may be far too high.", "The Curie–Weiss temperature is much rougher than an ordering temperature, and can have the wrong sign where couplings compete.", "A coupling's neighbours are the number of such pairs that an atom of its first site has, on average.", "With the same couplings, quantum spins S would have mean-field and Curie–Weiss temperatures (S + 1)/S times as large as these classical ones.", "With a U the couplings and magnons may still be too strong. Classical spins order too low, which can hide that in the temperature.", "The remaining notes are on the crystal's structure and ground state.", "In our tests on ten oxides and oxychlorides of divalent Cu, the gap in r²SCAN with a U missed measured ones by 0.4 eV on average, and was from 1.0 too narrow to 0.4 too wide.", "r²SCAN+U can choose the wrong magnetic order, or give one to a crystal that really has none."], "caution": "Some of these results are doubtful; see the notes after them.", "values": {"neel_temperature_K": null, "mean_field_temperature_K": null, "curie_weiss_temperature_K": -1.4, "model_keeps_the_order": null, "magnon_bandwidth_meV": null, "mean_spins_with_what_they_induce_μB": {"Cu": 1.0}, "chief_couplings": [{"pair": "Cu–Cu", "distance_Å": 4.83, "neighbours": 1, "spins": "parallel", "J_meV": 0.38}, {"pair": "Cu–Cu", "distance_Å": 5.33, "neighbours": 2, "spins": "opposed", "J_meV": -0.36}, {"pair": "Cu–Cu", "distance_Å": 6.81, "neighbours": 1, "spins": "parallel", "J_meV": -0.01}]}, "structure": {"cell": {"a": 5.397, "b": 8.132, "c": 13.526, "beta": 112.82}, "sites": [["Sr", "4e", 0.0061, 0.1544, 0.2184], ["Cu", "4e", 0.3197, 0.6453, 0.6132], ["P", "4e", 0.3313, 0.1934, 0.0122], ["P", "4e", 0.4051, 0.0373, 0.6601], ["O", "4e", 0.1173, 0.1748, 0.9012], ["O", "4e", 0.1769, 0.0606, 0.6967], ["O", "4e", 0.2746, 0.0946, 0.0982], ["O", "4e", 0.3172, 0.1163, 0.5432], ["O", "4e", 0.3361, 0.6244, 0.7663], ["O", "4e", 0.3791, 0.6629, 0.4779], ["O", "4e", 0.4779, 0.6404, 0.1504]], "relaxed_in": "r²SCAN+U (U = 3 eV on Cu)", "starting_structure": "a measured one from the Crystallography Open Database"}, "ground_state": {"method": "r²SCAN+U", "program": "dft", "energy_above_hull_meV_per_atom": 0, "magnetic_order": "antiferromagnetic"}, "notes_on_the_results": {"notes": ["They are fitted to E = −Σ J e·e over pairs of unit vectors, so a positive J favours parallel spins. There are 7 couplings, out to 7.0 Å, which take in those of longer bonds. Of the couplings, 4 are too small to tell from none, and taken as none. The fit misses the energies by 0.01 meV per spin, where those energies span 1.1 meV per spin.", "All of one atom's couplings add up to: Cu +1.09 meV. In such a sum each counts as positive where it favours this order. In the model, parallel spins lie 0.72 meV per spin above this order, with the structure held.", "Cooled in UppASD, the model ends in another collinear order, 0.01 meV per spin below this order. That gain is 1.5% of the cooled state's energy. In that state the Cu–Cu pairs at 6.81 Å that are parallel in this order have a mean cosine of −1.00. The gain is under twice what the fit misses its own energies by, so it doesn't show which state is really lower.", "In a classical Monte Carlo (UppASD) the cooled state orders at 1.9 K, against 4.3 K in mean field. Since that state isn't the collinear order that was calculated, neither of its temperatures is given as a value. In one direction its order has next to no stiffness, since its layers or chains are hardly coupled or since couplings cancel, and a lone layer or chain of such spins never quite orders. So the Monte Carlo's figure is only an estimate: the temperature at which the order spreads across the finite sample that was simulated, or across one of its layers. Whether and where the real crystal orders would depend on its anisotropy and on quantum fluctuations, which are left out."]}, "run_times": {"this_property": ["r²SCAN+U single point, 14 runs (spin-polarised): from 20 s (44 atoms, 24 k-points) to 45 s (88 atoms, 12 k-points) on 16 vCPUs (AMD EPYC), summing to 8.0 min.", "UppASD, classical Heisenberg Monte Carlo temperature scan with the model's ground state (4 spins and 8 couplings per cell, supercells of some thousands of spins): 25 s on 16 vCPUs (Intel Xeon).", "Together these used 2.2 vCPU-hours."]}}